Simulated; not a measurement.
{"subject": "Diffusion of one Hf adatom at an A step (with a square microfacet) of Ir(111)", "series": ["Adatoms at an A step (with a square microfacet) of Ir(111), in which the adatom changes", "Hf adatoms at an A step (with a square microfacet) of metals' close-packed faces, in which the substrate's metal changes"], "substrate": "The cell has Ir₈₀ and one adatom, in 10.84 × 11.18 Å at 90°, and is 24.3 Å high. It was cut from the fcc crystal (a = 3.834 Å in r²SCAN+rVV10), with close-packed rows along x, and its lowest 40 atoms are held. The slab is the vicinal (3 2 2) face, whose straight steps have no kinks and lie only four or five rows apart. The clean slab was relaxed in each semilocal method, also from one random shake, which found nothing lower by over 0.02 eV. No other reconstruction was tried, whatever the real face does.", "method": {"r²SCAN+rVV10": "Plane-wave PAW in the DFT code, with a cutoff of 570 eV (the middle of a smooth one), 3 × 3 k-points centred on Γ, Gaussian smearing of 0.15 eV extrapolated to zero, and a dipole correction. Sites and saddles were run without spin, unless a test of each found a lower magnetic state. Each site and saddle is converged to 0.03 eV/Å on DFT's own forces, and each saddle's DFT curvature along its path is negative or nearly zero, unless a doubt says otherwise. Forces had an SCF tolerance of 1e-6 eV an atom, which is looser than the default. Each energy had the default, and the program's search for lower electronic states.", "PBEsol": "Converged in the same way at its own lattice constant (-0.1%), with a cutoff of 420 eV. Its points began at r²SCAN+rVV10's, and it had no search of its own for other sites or paths.", "RPBE": "Converged in the same way at its own lattice constant (+1.4%), with a cutoff of 420 eV. Its points began at r²SCAN+rVV10's, and it had no search of its own for other sites or paths.", "search": "The learned potential PET-MAD-S v1.6.0 and then PET-OMAD-S v1.0.0, corrected to this case's 35 r²SCAN+rVV10 points, proposed the structures. From 19 unlike places it found 8 sites and traced 8 paths between sites, and 5 exchanges with one surface atom, of which DFT followed the lowest if it came within about 0.6 eV of the hops. Every energy here is DFT's, but which sites a saddle joins, and the stability of each point in other directions, rest on that corrected potential.", "left_out": "The energies have no zero-point or thermal part, and no spin–orbit coupling. The cell is neutral, and the surface has no defects but those named."}, "known_errors": ["Against 5 measured barriers along steps, r²SCAN+rVV10's median error is 35% (0.27 eV), and against 10 measured Ehrlich–Schwoebel barriers it is 0.15 eV (120% of their mean size), with 0.68 eV the worst. PBEsol's are 39% and 136%, and RPBE's 30% and 98%. Always guessing the median measured value would err by 18% and 0.05 eV (44%), so both miss our marks. It was noticed afterwards that one measured descent probably counts from a trap at the step's brink. Counted so, r²SCAN+rVV10's median error falls to 0.10 eV (85%), which still misses. Real steps have kinks, at which descent can be easier. On flat faces, mostly of metals, r²SCAN+rVV10's barriers have a median error of 26% against 87 measurements, which misses our mark of 20%.", "Against 26 measured adsorption energies of metal atoms, nearly all on metals, r²SCAN+rVV10's median error is 26% (0.53 eV; always guessing the measured median gives 15%), and it binds too strongly in 21. That misses our mark of 10%.", "A harder search from other starts, begun on another potential, was made for 7 random cases of this sort (1 slower one had not ended, and may do worse). It changed none of 27 barriers by over 0.03 eV, and 1 more had a value in only one of the searches. Rearranged structures are only met by chance, and it met one over 0.1 eV below the usual search's lowest in none of those cases.", "In 4 random cases at steps, one more layer with a finer k-mesh and more vacuum changed barriers by a mean of 0.02 eV (4% of their mean size) and at most 0.05 eV, and adsorption energies by a mean of 0.01 eV (1% or less of their mean size) and at most 0.01 eV. It changed one case's Ehrlich–Schwoebel barriers by more, from +0.09 to -0.06 eV by a hop, and from -0.07 to -0.16 by exchange. Wider terraces weren't tried. "], "meanings": "An adsorption energy is from the clean slab and the free atom, and is negative where the atom binds. The terrace's hop runs along the step, between the first and second rows behind the edge's own. A barrier for descending counts from the lowest site at the brink, or from the terrace's if the brink has none. An Ehrlich–Schwoebel barrier is the descent's saddle less that of the terrace's hop. In an exchange the adatom takes the place of an atom of the edge, and pushes it out to the step's foot. Exchange on the terrace and along the foot isn't covered, though on some (100) faces it is the terrace's easier move.", "energies_eV": {"barrier for hopping on the terrace": {"r²SCAN+rVV10": 0.45, "PBEsol": 0.447, "RPBE": 0.421}, "barrier for hopping along the step's foot": {"r²SCAN+rVV10": 0.676, "PBEsol": 0.672, "RPBE": 0.647}, "barrier for descending by a hop": {"r²SCAN+rVV10": 0.969, "PBEsol": 0.956, "RPBE": 0.87}, "Ehrlich–Schwoebel barrier, by a hop": {"r²SCAN+rVV10": 0.73, "PBEsol": 0.641, "RPBE": 0.594}, "barrier for descending by exchange": {"r²SCAN+rVV10": 0.743, "PBEsol": 0.832, "RPBE": 0.69}, "Ehrlich–Schwoebel barrier, by exchange": {"r²SCAN+rVV10": 0.504, "PBEsol": 0.516, "RPBE": 0.414}, "energy at the step's foot, from the terrace": {"r²SCAN+rVV10": -1.529, "PBEsol": -1.479, "RPBE": -1.289}, "adsorption energy at the step's foot": {"r²SCAN+rVV10": -9.753, "PBEsol": -9.886, "RPBE": -8.482}}, "agreement_between_methods": ["The barrier for hopping along the step's foot spans 0.029 eV among these 3 methods, or 4% of their mean size.", "The adsorption energy at the step's foot spans 1.404 eV among these 3 methods, or 15% of their mean size.", "Of descent by a hop and descent by exchange, descent by exchange is lower in r²SCAN+rVV10, PBEsol and RPBE.", "They agree on the sign of each energy that more than one of them gives."], "rates_per_second": {"about": "At 25, 100, 250 and 400 °C, for crossing one copy of that saddle from the site that its barrier counts from, by transition-state theory with no tunnelling or recrossing. Every method takes r²SCAN+rVV10's prefactors, which treat the adatom alone, on a held slab, as a quantum harmonic oscillator. The prefactors haven't been checked against measurements, and an error of 0.1 eV in a barrier changes a rate 49-fold at 25 °C and 5.6-fold at 400 °C.", "hopping on the terrace": {"prefactor": "2.1e12, 2.1e12, 2.1e12, 2.1e12 (from vibrations of 2.6, 2.6 and 5.8 THz at the site, and 3.2 and 5.7 THz across the saddle)", "r²SCAN+rVV10": "5.2e4, 1.8e6, 9.8e7, 9.0e8", "PBEsol": "5.9e4, 1.9e6, 1.0e8, 9.5e8", "RPBE": "1.6e5, 4.4e6, 1.9e8, 1.5e9", "fastest_over_slowest": "3.1, 2.5, 1.9, 1.6"}, "hopping along the step's foot": {"prefactor": "2.5e12, 2.5e12, 2.5e12, 2.5e12 (from vibrations of 2.5, 2.8 and 5.0 THz at the site, and 2.6 and 5.3 THz across the saddle)", "r²SCAN+rVV10": "9.2e0, 1.8e3, 7.6e5, 2.1e7", "PBEsol": "1.1e1, 2.1e3, 8.3e5, 2.3e7", "RPBE": "2.9e1, 4.5e3, 1.4e6, 3.5e7", "fastest_over_slowest": "3.1, 2.5, 1.9, 1.6"}, "descending by a hop": {"prefactor": "2.2e12, 2.1e12, 2.1e12, 2.1e12 (from vibrations of 2.5, 2.5 and 5.7 THz at the site, and 3.0 and 5.5 THz across the saddle)", "r²SCAN+rVV10": "9.0e-5, 1.8e-1, 9.9e2, 1.2e5", "PBEsol": "1.5e-4, 2.6e-1, 1.3e3, 1.5e5", "RPBE": "4.2e-3, 3.8e0, 8.9e3, 6.6e5", "fastest_over_slowest": "47, 22, 9, 5.5"}, "descending by exchange": {"prefactor": "2.1e12, 2.1e12, 2.1e12, 2.1e12 (assumed to be that for hopping on the terrace, so these rates may be tenfold off or more)", "r²SCAN+rVV10": "5.8e-1, 2.0e2, 1.5e5, 5.8e6", "PBEsol": "1.8e-2, 1.2e1, 2.0e4, 1.2e6", "RPBE": "4.6e0, 1.0e3, 4.8e5, 1.4e7", "fastest_over_slowest": "2.5e2, 83, 23, 12"}}, "sites_and_saddles_in_r²SCAN+rVV10": {"terrace site": {"nearest_neighbours_A": "3 Ir at 2.48", "distance_beyond_the_edge's_row_A": -3.01, "height_over_the_edge's_row_A": 1.97, "most_displaced_atom_of_the_slab": "Ir, by 0.14 Å", "adatom's_Bader_charge_e": 1.47, "adatom's_Hirshfeld_moment_muB": 0.0, "change_in_the_work_function_eV": -1.17, "atoms_around_the_adatom_A": "Hf 0.00 0.00 0.00; Ir 0.00 1.26 -2.13; Ir -1.44 -1.18 -1.65; Ir 1.44 -1.18 -1.65; Ir 0.00 -3.37 -1.32; Ir -2.72 1.15 -2.18; Ir 2.72 1.15 -2.18; Ir 0.00 -0.81 -4.02"}, "saddle on the terrace": {"energy_over_the_terrace_site_eV": 0.45, "nearest_neighbours_A": "2 Ir at 2.41, 1 Ir at 2.84", "distance_beyond_the_edge's_row_A": -3.45, "height_over_the_edge's_row_A": 1.98, "most_displaced_atom_of_the_slab": "Ir, by 0.15 Å", "adatom's_Bader_charge_e": 1.48, "adatom's_Hirshfeld_moment_muB": 0.0, "change_in_the_work_function_eV": -1.14, "adatom's_rough_share_of_the_motion_along_the_path": 0.9, "atoms_around_the_adatom_A": "Hf 0.00 0.00 0.00; Ir -0.84 0.84 -2.10; Ir 0.64 -1.68 -1.60; Ir 1.91 0.72 -1.98; Ir -2.14 -1.55 -1.57; Ir 3.31 -1.58 -1.65; Ir 0.58 3.06 -2.58; Ir -0.79 -3.82 -1.26; Ir -3.52 0.72 -2.12"}, "site at the brink": {"energy_over_the_terrace_site_eV": 0.211, "nearest_neighbours_A": "2 Ir at 2.48, 1 Ir at 2.49", "distance_beyond_the_edge's_row_A": -0.64, "height_over_the_edge's_row_A": 1.94, "most_displaced_atom_of_the_slab": "Ir, by 0.12 Å", "adatom's_Bader_charge_e": 1.4, "adatom's_Hirshfeld_moment_muB": 0.0, "change_in_the_work_function_eV": -1.18, "atoms_around_the_adatom_A": "Hf 0.00 0.00 0.00; Ir -1.43 -1.08 -1.71; Ir 1.43 -1.08 -1.71; Ir 0.00 1.29 -2.12; Ir -2.72 1.20 -2.17; Ir 2.72 1.20 -2.17; Ir 0.00 -0.83 -3.99"}, "saddle of the descent by a hop": {"energy_over_the_terrace_site_eV": 1.18, "nearest_neighbours_A": "2 Ir at 2.38", "distance_beyond_the_edge's_row_A": 0.86, "height_over_the_edge's_row_A": 1.79, "most_displaced_atom_of_the_slab": "Ir, by 0.10 Å", "adatom's_Bader_charge_e": 1.28, "adatom's_Hirshfeld_moment_muB": 0.0, "change_in_the_work_function_eV": -1.27, "adatom's_rough_share_of_the_motion_along_the_path": 0.97, "atoms_around_the_adatom_A": "Hf 0.00 0.00 0.00; Ir 1.42 0.46 -1.86; Ir -1.42 0.46 -1.86; Ir 0.00 2.69 -2.30; Ir 1.36 -1.62 -3.58; Ir -1.36 -1.62 -3.58"}, "saddle of the descent by exchange": {"energy_over_the_terrace_site_eV": 0.954, "nearest_neighbours_A": "1 Ir at 2.43, 1 Ir at 2.49, 1 Ir at 2.73, 1 Ir at 2.78", "distance_beyond_the_edge's_row_A": -0.66, "height_over_the_edge's_row_A": 1.53, "most_displaced_atom_of_the_slab": "Ir, by 1.16 Å, with its neighbours 1 Hf at 2.43, 2 Ir at 2.46 Å", "adatom's_Bader_charge_e": 1.53, "adatom's_Hirshfeld_moment_muB": 0.0, "change_in_the_work_function_eV": -0.95, "adatom's_rough_share_of_the_motion_along_the_path": 0.32, "atoms_around_the_adatom_A": "Hf 0.00 0.00 0.00; Ir 1.00 -1.91 -1.12; Ir -0.97 1.40 -1.81; Ir -2.20 -0.96 -1.30; Ir 1.76 1.32 -1.71; Ir 3.24 -0.93 -1.30; Ir -0.95 -0.75 -3.58; Ir 1.74 -0.75 -3.52"}, "site at the step's foot": {"energy_over_the_terrace_site_eV": -1.529, "nearest_neighbours_A": "2 Ir at 2.57, 2 Ir at 2.70, 1 Ir at 2.75", "distance_beyond_the_edge's_row_A": 2.35, "height_over_the_edge's_row_A": 0.08, "most_displaced_atom_of_the_slab": "Ir, by 0.09 Å", "adatom's_Bader_charge_e": 1.67, "adatom's_Hirshfeld_moment_muB": 0.0, "change_in_the_work_function_eV": -0.65, "atoms_around_the_adatom_A": "Hf 0.00 0.00 0.00; Ir -1.39 0.18 -2.16; Ir 1.39 0.18 -2.16; Ir -1.36 2.27 -0.52; Ir 1.36 2.27 -0.52; Ir 0.00 -2.10 -1.78; Ir 0.00 2.48 -2.77; Ir -2.73 -2.10 -1.86; Ir 2.73 -2.10 -1.86"}, "saddle along the step's foot": {"energy_over_the_terrace_site_eV": -0.852, "nearest_neighbours_A": "1 Ir at 2.43, 1 Ir at 2.58, 1 Ir at 2.79, 1 Ir at 2.86", "distance_beyond_the_edge's_row_A": 2.84, "height_over_the_edge's_row_A": -0.08, "most_displaced_atom_of_the_slab": "Ir, by 0.17 Å", "adatom's_Bader_charge_e": 1.65, "adatom's_Hirshfeld_moment_muB": 0.0, "change_in_the_work_function_eV": -0.64, "adatom's_rough_share_of_the_motion_along_the_path": 0.95, "atoms_around_the_adatom_A": "Hf 0.00 0.00 0.00; Ir 0.35 0.77 -2.27; Ir -1.07 -1.61 -1.72; Ir 0.35 2.73 -0.47; Ir 1.70 -1.56 -1.69; Ir -2.38 0.68 -2.08; Ir -2.35 2.76 -0.46; Ir 3.07 0.69 -2.13; Ir 0.34 -3.91 -1.32; Ir 3.05 2.78 -0.47; Ir -1.02 3.00 -2.70"}}, "clean_surface": {"work_function_eV": {"r²SCAN+rVV10": 5.49, "PBEsol": 5.48, "RPBE": 5.22}}, "free_atom": {"moment_muB": {"r²SCAN+rVV10": 2.0, "PBEsol": 2.0, "RPBE": 2.0}}, "run_times": ["r²SCAN+rVV10 relaxation of a bulk metal in the DFT code (1 atoms): 12 s on 8 vCPUs (AMD EPYC).", "r²SCAN+rVV10 relaxation of a clean slab (80 atoms): 1,100 s on 16 vCPUs (AMD EPYC).", "search for sites and paths on the learned potential PET-MAD-S v1.6.0 (81 atoms): 454 s on 8 vCPUs (Intel Xeon).", "r²SCAN+rVV10 single points that steer the search in the DFT code, 6 runs (81 atoms): 14 to 28 s each on one H100.", "search for sites and paths on the learned potential PET-OMAD-S v1.0.0, corrected to the DFT points so far, 3 runs (81 atoms): 210 to 464 s each on 8 vCPUs (AMD EPYC, Intel Xeon).", "r²SCAN+rVV10 points that settle a minimum, and its search for lower states, in the DFT code, 4 runs (81 atoms): 60 to 78 s each on one H100.", "r²SCAN+rVV10 points that settle a saddle, and its search for lower states, in the DFT code, 4 runs (81 atoms): 65 to 80 s each on one H100.", "r²SCAN+rVV10 single point of a clean slab, with the search for lower states, in the DFT code (80 atoms): 826 s on 16 vCPUs (AMD EPYC).", "r²SCAN+rVV10 states of a free atom in the DFT code (1 atoms): 61 s on 8 vCPUs (AMD EPYC).", "r²SCAN+rVV10 single points for the adatom's vibrations in the DFT code, 6 runs (81 atoms): 30 to 40 s each on one H100.", "PBEsol relaxation of a bulk metal in the DFT code (1 atoms): 8 s on 8 vCPUs (AMD EPYC).", "PBEsol relaxation of a clean slab, 2 runs (80 atoms): 39 to 290 s each on 16 vCPUs (AMD EPYC).", "PBEsol single point of a clean slab, with the search for lower states, in the DFT code (80 atoms): 305 s on 16 vCPUs (AMD EPYC).", "PBEsol states of a free atom in the DFT code (1 atoms): 22 s on 8 vCPUs (AMD EPYC).", "PBEsol points that settle a minimum, and its search for lower states, in the DFT code, 3 runs (81 atoms): 31 to 47 s each on one H100.", "PBEsol points that settle a saddle, and its search for lower states, in the DFT code, 4 runs (81 atoms): 33 to 55 s each on one H100.", "RPBE relaxation of a bulk metal in the DFT code (1 atoms): 9 s on 8 vCPUs (AMD EPYC).", "RPBE relaxation of a clean slab, 2 runs (80 atoms): 39 to 423 s each on 16 vCPUs (AMD EPYC).", "RPBE single point of a clean slab, with the search for lower states, in the DFT code (80 atoms): 300 s on 16 vCPUs (AMD EPYC).", "RPBE states of a free atom in the DFT code (1 atoms): 27 s on 8 vCPUs (AMD EPYC).", "RPBE points that settle a minimum, and its search for lower states, in the DFT code, 3 runs (81 atoms): 32 to 33 s each on one H100.", "RPBE points that settle a saddle, and its search for lower states, in the DFT code, 4 runs (81 atoms): 37 to 53 s each on one H100."]}